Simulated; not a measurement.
{"material": "amorphous SiO₂ on monolayer MoSe₂", "family": "amorphous insulators on monolayer channels", "design": {"channel": "MoSe2", "host": "Si", "guest": null, "share": 0.1, "nitrogen": 0}, "what": "one periodic stack of amorphous SiO₂ and monolayer MoSe₂, with two interfaces", "formula": "Mo12H8O96Se24Si46", "method": "A stack is periodic, with one perfect trigonal prismatic sheet of 12 formula units between the two faces of a film of the insulator. The film was melted and quenched alone by the learned potential PET-MAD, with every mass set to 25 u, and four hydrogens on each face, which extra anions balance (two H₂O in an oxide). Restraints kept it within 21 Å, the anions apart, and each hydrogen on an anion near its face. That potential, with D3's dispersion, laid the sheet on the film and set the stack's height. Then r²SCAN+rVV10 relaxed its atoms for up to about eight steps at Γ, and r²SCAN at one other k-point lined up the sheet and the film's middle by the potentials at their atoms. The insulator's edges are medians over 6 cells of the glass alone, which PET-MAD quenched and r²SCAN relaxed. They are from PBE0 with 1/ε∞ of exact exchange, in one snapshot of PET-MAD's zero-point and 300 K vibrations. The sheet is cut from the 2H crystal, as r²SCAN+rVV10 relaxes that. Its edges are the free sheet's in HSE06, each moved as spin–orbit coupling moves r²SCAN's. The code is our DFT code, but for the crystal, the spin–orbit shifts and the glass's ε∞, which are VASP's.", "check_against_measurements": {"summary": "This method failed its check, against 20 barriers for holes by photoemission on MoS₂ and WS₂ of one or more layers. A change of insulator was 1.31 eV off (root mean square), where 0.5 was allowed and predicting no change gives 1.28. The values were 1.0 eV off, and the worst, one each of TiO₂ and ZnO, 2.5 eV. Three changes of channel on silica were 0.95 eV off, against 0.57. Six conduction edges by internal photoemission were from 0.4 eV too low to 1.4 eV too high. These figures are from before hydrogen was tethered to the anions in the melt. The channel's gap, which the barrier for electrons subtracts, is unchecked, as are the density, the permittivity and the bonds.", "properties": {}}, "caveats": ["The barriers rest on the dipoles of the film's faces, which the potential and the assumed amount of hydrogen set, and the standard errors leave that out. The potential feels no long-range field, and nothing keeps a film unpolarised. So a stack's barriers are for the film's middle, between faces whose own can differ by 2 eV. An insulator that is grown on a sheet may meet it quite differently, and its screening of the sheet's gap isn't included.", "A stack has a gap if r²SCAN gives it over 0.3 eV at its one k-point. The others are averaged in, and the mean is unsound if they are the majority.", "By our own rule, a cell is partly crystallised if its cations' strongest Bragg peak is over half a perfect crystal's. Glassy ones have 0.15 to 0.4 of it, and some lie between.", "The hybrid's gaps of these glasses can miss those of real films by about 2 eV either way. Silica's is 9.9 eV against a measured 8.9 (Afanas'ev and Stesmans, 2000).", "The quick quench leaves defects in some films, such as molecules of water, or silicon with under four anions."], "this_stack": {"electron_barrier_ev": 1.97, "hole_barrier_ev": 6.061, "r2scan_gap_at_one_k_point_ev": 1.994}, "mean_of_all_stacks": {"electron_barrier_ev": 2.785, "hole_barrier_ev": 5.245, "percent_with_a_gap": 93.75}, "partly_crystallised": false, "strongest_bragg_peak_of_the_cations": 0.207, "closest_pair_across_without_hydrogen": {"atoms": "Se–O", "angstrom": 3.13}, "hydrogens_on_no_anion": 0, "oxygens_with_two_or_more_hydrogens": 1, "silicons_with_under_four_anions": 0, "quench_ps": 13.8, "structure_from_learned_potential": {"lattice_angstrom": [[11.46, 0.0, 0.0], [-5.73, 9.924, 0.0], [0.0, 0.0, 29.227]], "sites_fractional": [["Mo", 0.1497, 0.6552, 0.0572], ["Se", 0.8165, 0.3225, 0.0013], ["Se", 0.8177, 0.3224, 0.1126], ["Mo", 0.3161, 0.9889, 0.057], ["Se", 0.9836, 0.6562, 0.0009], ["Se", 0.9832, 0.6551, 0.1141], ["Mo", 0.1494, 0.1548, 0.0565], ["Se", 0.8169, 0.8231, 0.001], ["Se", 0.8155, 0.8222, 0.1139], ["Mo", 0.3163, 0.4886, 0.0566], ["Se", 0.9826, 0.155, 0.9999], ["Se", 0.9832, 0.155, 0.1132], ["Mo", 0.483, 0.8228, 0.0572], ["Se", 0.1499, 0.4894, 0.0001], ["Se", 0.1504, 0.4884, 0.1135], ["Mo", 0.4834, 0.3224, 0.0564], ["Se", 0.1483, 0.9866, 0.0007], ["Se", 0.1499, 0.9898, 0.1138], ["Mo", 0.6502, 0.6554, 0.057], ["Se", 0.3163, 0.322, 0.9998], ["Se", 0.3162, 0.3216, 0.1127], ["Mo", 0.8157, 0.9891, 0.0571], ["Se", 0.4838, 0.6564, 0.0004], ["Se", 0.4831, 0.6552, 0.1133], ["Mo", 0.6487, 0.1551, 0.0573], ["Se", 0.3161, 0.8221, 0.0005], ["Se", 0.3158, 0.8225, 0.1137], ["Mo", 0.8169, 0.4901, 0.0571], ["Se", 0.483, 0.1552, 0.0], ["Se", 0.4826, 0.1566, 0.1136], ["Mo", 0.9829, 0.8217, 0.0576], ["Se", 0.6509, 0.4895, 0.0001], ["Se", 0.6493, 0.4884, 0.1134], ["Mo", 0.9847, 0.3222, 0.0568], ["Se", 0.6488, 0.9898, 0.0009], ["Se", 0.6493, 0.9892, 0.114], ["O", 0.1015, 0.3592, 0.6972], ["Si", 0.8254, 0.0823, 0.4513], ["O", 0.7743, 0.5595, 0.5193], ["O", 0.1304, 0.2732, 0.2995], ["Si", 0.643, 0.7236, 0.3244], ["O", 0.6091, 0.3282, 0.3468], ["O", 0.092, 0.6177, 0.3365], ["O", 0.9404, 0.7324, 0.5834], ["Si", 0.9693, 0.2149, 0.7056], ["O", 0.3258, 0.3395, 0.7562], ["O", 0.446, 0.8405, 0.409], ["O", 0.8615, 0.4799, 0.9083], ["O", 0.8048, 0.7875, 0.316], ["O", 0.0294, 0.7045, 0.5014], ["O", 0.0623, 0.9291, 0.6503], ["O", 0.1598, 0.4367, 0.6101], ["Si", 0.3664, 0.4635, 0.5209], ["Si", 0.4677, 0.2938, 0.5579], ["O", 0.8379, 0.5774, 0.8308], ["Si", 0.2097, 0.4689, 0.6629], ["O", 0.2024, 0.3631, 0.5298], ["Si", 0.9317, 0.5096, 0.3416], ["O", 0.9253, 0.2693, 0.2439], ["O", 0.1372, 0.1488, 0.6041], ["Si", 0.5219, 0.3185, 0.8345], ["Si", 0.0425, 0.232, 0.2505], ["O", 0.6097, 0.8338, 0.3478], ["O", 0.8238, 0.6943, 0.9087], ["O", 0.3331, 0.0865, 0.371], ["O", 0.5901, 0.304, 0.5268], ["O", 0.8751, 0.8195, 0.5082], ["O", 0.6196, 0.4111, 0.7942], ["Si", 0.7199, 0.2286, 0.7053], ["O", 0.9528, 0.1896, 0.7599], ["O", 0.0434, 0.5124, 0.4526], ["Si", 0.5292, 0.5258, 0.2531], ["O", 0.5838, 0.0296, 0.836], ["O", 0.4708, 0.4364, 0.5501], ["Si", 0.3461, 0.3367, 0.702], ["Si", 0.1113, 0.6252, 0.4927], ["O", 0.2782, 0.8854, 0.3139], ["O", 0.9366, 0.0239, 0.4432], ["O", 0.392, 0.4609, 0.4664], ["Si", 0.896, 0.6225, 0.881], ["Si", 0.1743, 0.0941, 0.5589], ["O", 0.4788, 0.4088, 0.2923], ["Si", 0.102, 0.0871, 0.656], ["O", 0.3723, 0.8641, 0.686], ["Si", 0.5382, 0.425, 0.3437], ["O", 0.3215, 0.1846, 0.538], ["Si", 0.8871, 0.7432, 0.35], ["O", 0.2054, 0.6427, 0.8513], ["Si", 0.4513, 0.0013, 0.7148], ["Si", 0.7503, 0.3436, 0.8818], ["O", 0.8489, 0.2279, 0.6844], ["O", 0.3969, 0.347, 0.8425], ["O", 0.5748, 0.0625, 0.3591], ["O", 0.0368, 0.3837, 0.827], ["O", 0.3619, 0.2177, 0.4496], ["O", 0.2629, 0.7326, 0.4761], ["Si", 0.7181, 0.0802, 0.8675], ["O", 0.894, 0.4514, 0.2909], ["O", 0.058, 0.7349, 0.8855], ["O", 0.4022, 0.9661, 0.7677], ["O", 0.4724, 0.2514, 0.6093], ["Si", 0.9056, 0.3835, 0.4359], ["O", 0.783, 0.3738, 0.4655], ["Si", 0.1713, 0.5247, 0.8144], ["O", 0.4565, 0.1286, 0.2934], ["O", 0.2719, 0.1296, 0.9127], ["O", 0.4476, 0.1582, 0.8242], ["O", 0.8505, 0.5882, 0.3551], ["O", 0.3611, 0.591, 0.5449], ["O", 0.7049, 0.0011, 0.4173], ["O", 0.9822, 0.069, 0.2628], ["O", 0.6021, 0.4384, 0.4505], ["O", 0.4236, 0.3766, 0.3828], ["Si", 0.081, 0.8431, 0.6091], ["O", 0.1345, 0.228, 0.8212], ["O", 0.6166, 0.5895, 0.354], ["Si", 0.3124, 0.0421, 0.3174], ["O", 0.4928, 0.3589, 0.6903], ["O", 0.9781, 0.0949, 0.6787], ["O", 0.139, 0.2897, 0.2065], ["O", 0.1672, 0.775, 0.6251], ["O", 0.1616, 0.9494, 0.5683], ["Si", 0.9203, 0.9738, 0.501], ["Si", 0.1738, 0.7663, 0.8474], ["O", 0.7374, 0.314, 0.7495], ["O", 0.2327, 0.1858, 0.6857], ["Si", 0.9929, 0.2302, 0.8128], ["O", 0.7893, 0.3409, 0.8292], ["O", 0.9025, 0.2411, 0.4456], ["O", 0.2941, 0.4939, 0.8133], ["O", 0.6678, 0.5521, 0.2297], ["Si", 0.1565, 0.7763, 0.3453], ["O", 0.1094, 0.5468, 0.5389], ["O", 0.6123, 0.0682, 0.7143], ["Si", 0.0871, 0.1129, 0.3065], ["O", 0.1104, 0.7333, 0.7099], ["Si", 0.582, 0.9344, 0.3803], ["O", 0.7112, 0.2044, 0.2929], ["O", 0.1976, 0.7952, 0.3984], ["O", 0.4176, 0.1053, 0.6877], ["Si", 0.0593, 0.6534, 0.7576], ["Si", 0.688, 0.4203, 0.4911], ["O", 0.4047, 0.478, 0.2171], ["O", 0.0629, 0.0754, 0.5209], ["O", 0.2042, 0.0774, 0.2963], ["O", 0.9015, 0.5497, 0.755], ["O", 0.0252, 0.06, 0.3578], ["O", 0.8621, 0.1268, 0.8422], ["O", 0.8929, 0.8149, 0.3992], ["O", 0.1098, 0.7659, 0.798], ["O", 0.6055, 0.3419, 0.8826], ["Si", 0.301, 0.0746, 0.4252], ["Si", 0.2, 0.4863, 0.5587], ["Si", 0.2869, 0.3496, 0.8081], ["Si", 0.4449, 0.3762, 0.4373], ["O", 0.5597, 0.6679, 0.2771], ["O", 0.6655, 0.2812, 0.6629], ["Si", 0.9062, 0.703, 0.5293], ["O", 0.8072, 0.0223, 0.5037], ["O", 0.6903, 0.9493, 0.8979], ["O", 0.0443, 0.821, 0.3348], ["O", 0.3412, 0.4558, 0.6732], ["O", 0.7333, 0.2021, 0.9015], ["O", 0.235, 0.6165, 0.671], ["O", 0.8959, 0.3966, 0.3809], ["Si", 0.5128, 0.2492, 0.6624], ["Si", 0.8225, 0.3178, 0.2601], ["O", 0.7531, 0.3517, 0.2177], ["O", 0.359, 0.9891, 0.4508], ["Si", 0.2222, 0.7486, 0.6733], ["Si", 0.3197, 0.8382, 0.4344], ["O", 0.1436, 0.5741, 0.766], ["Si", 0.0051, 0.9723, 0.4029], ["Si", 0.5898, 0.1847, 0.3252], ["O", 0.1375, 0.9971, 0.4289], ["Si", 0.7785, 0.4398, 0.7892], ["O", 0.3152, 0.9086, 0.8533], ["Si", 0.4407, 0.0153, 0.8202], ["H", 0.2352, 0.3469, 0.2125], ["H", 0.7707, 0.3339, 0.1868], ["H", 0.4239, 0.5348, 0.1904], ["H", 0.6842, 0.4783, 0.2236], ["H", 0.2773, 0.0605, 0.8955], ["H", 0.7296, 0.6544, 0.9016], ["H", 0.7675, 0.9387, 0.9027], ["H", 0.2979, 0.2024, 0.8911]]}, "structure_after_r2scan": {"lattice_angstrom": [[11.46, 0.0, 0.0], [-5.73, 9.924, 0.0], [0.0, 0.0, 29.227]], "sites_fractional": [["Mo", 0.102, 0.6351, 0.057], ["Se", 0.768, 0.3028, 0.0008], ["Se", 0.7692, 0.3018, 0.1122], ["Mo", 0.2681, 0.9692, 0.0564], ["Se", 0.9368, 0.6374, 0.0006], ["Se", 0.9358, 0.6359, 0.1142], ["Mo", 0.1016, 0.1347, 0.0561], ["Se", 0.769, 0.8034, 0.0002], ["Se", 0.7678, 0.8026, 0.1138], ["Mo", 0.2681, 0.4682, 0.0563], ["Se", 0.9345, 0.135, 0.9993], ["Se", 0.936, 0.1355, 0.1133], ["Mo", 0.4353, 0.8026, 0.057], ["Se", 0.1019, 0.4693, 0.9993], ["Se", 0.1025, 0.4683, 0.1136], ["Mo", 0.4362, 0.3021, 0.0555], ["Se", 0.1003, 0.9668, 0.9996], ["Se", 0.1024, 0.97, 0.1137], ["Mo", 0.6022, 0.6356, 0.0566], ["Se", 0.2683, 0.3018, 0.9989], ["Se", 0.2699, 0.3011, 0.1121], ["Mo", 0.7677, 0.9695, 0.0568], ["Se", 0.4355, 0.6362, 0.9998], ["Se", 0.4348, 0.6344, 0.1133], ["Mo", 0.6, 0.134, 0.0569], ["Se", 0.2685, 0.8019, 0.9999], ["Se", 0.2682, 0.8028, 0.1136], ["Mo", 0.7694, 0.4709, 0.0568], ["Se", 0.4354, 0.1343, 0.9991], ["Se", 0.4342, 0.1361, 0.1133], ["Mo", 0.9354, 0.8027, 0.0573], ["Se", 0.6039, 0.4705, 0.9992], ["Se", 0.6011, 0.468, 0.1131], ["Mo", 0.937, 0.3024, 0.0564], ["Se", 0.6005, 0.9687, 1.0], ["Se", 0.6015, 0.9689, 0.114], ["O", 0.1161, 0.3644, 0.6968], ["Si", 0.8371, 0.0896, 0.4524], ["O", 0.7843, 0.568, 0.5202], ["O", 0.1529, 0.2869, 0.3026], ["Si", 0.6544, 0.7308, 0.3247], ["O", 0.6194, 0.335, 0.348], ["O", 0.0989, 0.6238, 0.3373], ["O", 0.9537, 0.7376, 0.584], ["Si", 0.9821, 0.2211, 0.7051], ["O", 0.3429, 0.3547, 0.7557], ["O", 0.4608, 0.8479, 0.4107], ["O", 0.8747, 0.4828, 0.9049], ["O", 0.8173, 0.7968, 0.3184], ["O", 0.0393, 0.7106, 0.501], ["O", 0.0768, 0.9333, 0.651], ["O", 0.1666, 0.4355, 0.6093], ["Si", 0.3728, 0.467, 0.5202], ["Si", 0.4757, 0.2978, 0.5576], ["O", 0.8502, 0.5793, 0.8278], ["Si", 0.2231, 0.4698, 0.6615], ["O", 0.2084, 0.3674, 0.528], ["Si", 0.9381, 0.5185, 0.3432], ["O", 0.9476, 0.2914, 0.2508], ["O", 0.1594, 0.1572, 0.6067], ["Si", 0.5333, 0.3192, 0.8332], ["Si", 0.0606, 0.2484, 0.2543], ["O", 0.6204, 0.8412, 0.3479], ["O", 0.8283, 0.6932, 0.9053], ["O", 0.3437, 0.0906, 0.3723], ["O", 0.5997, 0.3114, 0.5264], ["O", 0.8882, 0.8278, 0.5091], ["O", 0.6295, 0.4143, 0.7929], ["Si", 0.7319, 0.2323, 0.703], ["O", 0.9621, 0.1954, 0.7591], ["O", 0.0551, 0.5195, 0.4527], ["Si", 0.5454, 0.5344, 0.2525], ["O", 0.5943, 0.0285, 0.8365], ["O", 0.4762, 0.4389, 0.5494], ["Si", 0.3603, 0.3399, 0.7024], ["Si", 0.122, 0.6317, 0.493], ["O", 0.2877, 0.8907, 0.3145], ["O", 0.954, 0.0379, 0.4456], ["O", 0.4009, 0.467, 0.4657], ["Si", 0.9041, 0.6244, 0.8786], ["Si", 0.1866, 0.0988, 0.5606], ["O", 0.4914, 0.417, 0.2921], ["Si", 0.1173, 0.0914, 0.658], ["O", 0.3868, 0.8668, 0.6846], ["Si", 0.5488, 0.4323, 0.3435], ["O", 0.3304, 0.1879, 0.5371], ["Si", 0.8993, 0.7543, 0.3531], ["O", 0.2117, 0.6445, 0.8514], ["Si", 0.4664, 0.0035, 0.7139], ["Si", 0.7633, 0.3447, 0.8795], ["O", 0.8643, 0.2368, 0.6826], ["O", 0.407, 0.3452, 0.8418], ["O", 0.5871, 0.0703, 0.3608], ["O", 0.0469, 0.3837, 0.8279], ["O", 0.3794, 0.2264, 0.4498], ["O", 0.2745, 0.7386, 0.4771], ["Si", 0.7307, 0.0796, 0.8675], ["O", 0.8913, 0.4637, 0.2928], ["O", 0.0648, 0.7409, 0.8827], ["O", 0.4196, 0.9674, 0.7666], ["O", 0.4789, 0.2548, 0.609], ["Si", 0.9159, 0.3913, 0.4366], ["O", 0.7946, 0.3842, 0.4661], ["Si", 0.1812, 0.5252, 0.8157], ["O", 0.4684, 0.1342, 0.2948], ["O", 0.254, 0.1116, 0.9094], ["O", 0.4605, 0.1597, 0.8216], ["O", 0.862, 0.5997, 0.3599], ["O", 0.368, 0.5936, 0.5449], ["O", 0.7205, 0.0071, 0.4172], ["O", 0.9955, 0.0846, 0.2669], ["O", 0.6146, 0.4503, 0.4508], ["O", 0.4338, 0.3835, 0.3827], ["Si", 0.0948, 0.8473, 0.6098], ["O", 0.1463, 0.2299, 0.8184], ["O", 0.6264, 0.5965, 0.3546], ["Si", 0.3239, 0.048, 0.3184], ["O", 0.5065, 0.3603, 0.6904], ["O", 0.9918, 0.101, 0.6783], ["O", 0.1512, 0.3032, 0.2094], ["O", 0.1824, 0.7793, 0.6243], ["O", 0.1735, 0.9536, 0.5686], ["Si", 0.9305, 0.9818, 0.5033], ["Si", 0.1824, 0.7693, 0.846], ["O", 0.741, 0.3162, 0.7465], ["O", 0.2454, 0.1858, 0.6892], ["Si", 0.0036, 0.2313, 0.8124], ["O", 0.7989, 0.3409, 0.8263], ["O", 0.9108, 0.2482, 0.4466], ["O", 0.3054, 0.4966, 0.816], ["O", 0.6891, 0.5646, 0.2331], ["Si", 0.1669, 0.7827, 0.3464], ["O", 0.1176, 0.5519, 0.5392], ["O", 0.6275, 0.0707, 0.7111], ["Si", 0.1038, 0.1257, 0.3091], ["O", 0.1235, 0.728, 0.7081], ["Si", 0.5952, 0.9418, 0.381], ["O", 0.7246, 0.2133, 0.2945], ["O", 0.212, 0.8011, 0.3992], ["O", 0.4307, 0.1066, 0.6866], ["Si", 0.0717, 0.6506, 0.7565], ["Si", 0.6987, 0.4298, 0.4916], ["O", 0.4234, 0.4846, 0.216], ["O", 0.0697, 0.0822, 0.5252], ["O", 0.2164, 0.0845, 0.2976], ["O", 0.9139, 0.5475, 0.7528], ["O", 0.0443, 0.0733, 0.3606], ["O", 0.8727, 0.1245, 0.8407], ["O", 0.9051, 0.828, 0.4017], ["O", 0.1221, 0.7663, 0.7955], ["O", 0.6179, 0.342, 0.8808], ["Si", 0.3148, 0.0813, 0.4266], ["Si", 0.2068, 0.4891, 0.5584], ["Si", 0.2994, 0.3537, 0.8082], ["Si", 0.4573, 0.3846, 0.437], ["O", 0.5737, 0.6754, 0.2773], ["O", 0.6763, 0.2813, 0.6595], ["Si", 0.918, 0.7103, 0.5301], ["O", 0.8155, 0.0274, 0.5044], ["O", 0.7041, 0.9519, 0.8989], ["O", 0.0565, 0.8308, 0.3381], ["O", 0.3522, 0.4514, 0.6697], ["O", 0.7491, 0.2052, 0.8995], ["O", 0.2558, 0.6206, 0.6679], ["O", 0.9048, 0.4034, 0.3816], ["Si", 0.5244, 0.2509, 0.6616], ["Si", 0.8343, 0.3301, 0.2617], ["O", 0.7673, 0.3592, 0.2182], ["O", 0.3726, 0.9955, 0.452], ["Si", 0.2378, 0.7497, 0.6721], ["Si", 0.3332, 0.8446, 0.4355], ["O", 0.1561, 0.572, 0.766], ["Si", 0.021, 0.9842, 0.4055], ["Si", 0.6023, 0.1923, 0.3263], ["O", 0.1515, 0.0049, 0.4319], ["Si", 0.7885, 0.4426, 0.7877], ["O", 0.3246, 0.9108, 0.8513], ["Si", 0.4536, 0.0166, 0.8196], ["H", 0.249, 0.3516, 0.2121], ["H", 0.7696, 0.3287, 0.1871], ["H", 0.4377, 0.5371, 0.1883], ["H", 0.7048, 0.4942, 0.2217], ["H", 0.2699, 0.0472, 0.8934], ["H", 0.7316, 0.6429, 0.9031], ["H", 0.7762, 0.9322, 0.9007], ["H", 0.2921, 0.1896, 0.8897]]}, "definitions": "The barrier for holes is the channel's valence edge less the insulator's, and that for electrons is the insulator's conduction edge less the channel's. By our own rule, the glass's valence edge passes over one filled level for every 20 anions, which in oxides usually puts it 0.2 to 0.7 eV under the highest, and with nitrogen can put it further. Its conduction edge passes over up to as many empty levels that are spread over fewer than ten atoms.", "run_times": ["r²SCAN and HSE06 on the channel in our DFT code, 2 runs (3 to 12 atoms): 10 to 58 s each on 16 vCPUs (AMD EPYC).", "melt, quench and vibrations of the glass with PET-MAD, 6 runs (117 atoms): 2,438 to 2,602 s each on 4 vCPUs (AMD EPYC).", "r²SCAN relaxation of the glass in our DFT code, 6 runs (117 atoms): 114 to 294 s each on 16 vCPUs (AMD EPYC, Intel Xeon).", "levels of the glass in our DFT code, once with HSE06 and twice with dielectric-dependent PBE0, 6 runs (117 atoms): 205 to 374 s each on 16 vCPUs (AMD EPYC, Intel Xeon).", "melt and quench of the film with PET-MAD, 16 runs (150 atoms): 1,723 to 2,804 s each on 4 vCPUs (AMD EPYC).", "relaxation of the sheet on the film with PET-MAD and D3, 16 runs (186 atoms): 234 to 992 s each on 4 vCPUs (AMD EPYC, Intel Xeon).", "r²SCAN+rVV10 relaxation of the stack in our DFT code, 16 runs (186 atoms): 71 to 304 s each on 16 vCPUs (AMD EPYC, Intel Xeon)."]}